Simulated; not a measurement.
{"material": "amorphous Si₈₂Al₁₈ oxynitride with 67% N", "family": "silicate glasses and oxynitrides", "design": {"base": "Si", "second": "Al", "second_percent": 18, "third": null, "third_percent": 0, "fourth": null, "fourth_percent": 0, "nitrogen": 67}, "nominal_atomic_percent": {"Al": 7.41, "N": 39.44, "O": 19.42, "Si": 33.73}, "method": "One cell of this glass, which learned potentials quenched from the melt and DFT then relaxed. One cell's values scatter about the glass's. Springs kept the hot anions from pairing. So fast a quench leaves more disorder than a real glass has, and the composition may really crystallise or unmix. VASP then calculated the cells in r²SCAN+rVV10 at one k-point, without spin. A learned potential proposes how the ions follow a strain or a field, and directions in which it slides are pinned. That can leave one cell's modulus a fifth too high. The moduli are Voigt's averages, an upper bound. Neighbours are counted within 1.32 times the cation's usual distance to its three nearest anions, and their means are over the cations. The mean bond length averages each kind of bond's median. The formation energy is from the elements' crystals and molecules, with no correction. The electrons' responses are plain r²SCAN's. The spectrum is of independent electrons on a finer mesh, with the empty bands raised by HSE06's shift. Tauc's line is fitted where α is 30,000 to 200,000 per cm, and no gap is given where it ends well below the cells' lowest transitions. The index is at 633 nm, from ε∞ in a finite field, with that spectrum's dispersion.", "check_against_measurements": {"summary": "Against measurements on dense films and bulk glasses of oxides and oxynitrides, this method's mean error, and its root-mean-square error in a change, were: density 1% low and 5% (45 cases); Young's modulus 18% low and 21% (29 cases); index 1% high and 3% (34 cases); dielectric constant κ 3% low and 37% (76 cases); Tauc gap 13% low and 23% (31 cases, and 1 with no value). Over amorphous materials of all sorts, they were 1% high and 2% for 50 bond lengths, and 1% high and 13% for 53 coordination numbers. No formation energy or thermal conductivity was compared.", "properties": {"density": {"bar": "met", "least_change_taken_as_resolved": "12%"}, "Young's modulus": {"bar": "missed, with an error in a change of 21% (23% among films), against a bar of 11% and 64% for predicting no change", "least_change_taken_as_resolved": "26%"}, "refractive index": {"bar": "missed, with an error in a change of 4.1% among films, against a bar of 3.5% and 19% for predicting no change", "least_change_taken_as_resolved": "7%"}, "dielectric constant κ": {"bar": "missed, with an error in a change of 37% (45% among films), against a bar of 15% and 90% for predicting no change", "least_change_taken_as_resolved": "45%"}, "Tauc gap": {"bar": "missed, with an error in a change of 23%, against a bar of 9% and 39% for predicting no change", "least_change_taken_as_resolved": "26%"}, "mean bond length": {"bar": "missed, with an error in a change of 2.7% among films, against a bar of 2% and 22% for predicting no change", "least_change_taken_as_resolved": "4%"}, "mean coordination number": {"bar": "missed, with an error in a change of 13% (15% among films), against a bar of 10% and 69% for predicting no change", "least_change_taken_as_resolved": "17%"}}}, "atoms_in_the_cell": {"Al": 8, "N": 40, "O": 20, "Si": 34}, "density_g_per_cm3": 2.994, "youngs_modulus_gpa": 206.372, "mean_coordination": 4.119, "mean_bond_length_angstrom": 1.751, "formation_energy_ev_per_atom": -1.693, "static_dielectric_constant": 9.265, "refractive_index": 1.899, "tauc_gap_ev": 5.027, "bulk_modulus_gpa": 138.053, "shear_modulus_gpa": 82.493, "electronic_dielectric_constant": 3.522, "hse06_gap_between_levels_at_gamma_ev": 4.574, "failures": [], "structure_from_the_learned_potential": {"cubic_cell_side_angstrom": 10.46, "positions_angstrom": {"Al": [[7.142, 3.568, 9.912], [1.415, 4.353, 1.751], [7.05, 2.874, 6.901], [0.184, 10.278, 1.809], [2.779, 2.076, 2.459], [1.907, 8.309, 9.956], [7.431, 1.424, 4.458], [0.572, 7.9, 6.851]], "N": [[10.267, 8.564, 2.582], [6.343, 3.66, 8.329], [2.804, 0.059, 5.064], [0.249, 9.683, 0.036], [4.208, 0.632, 2.638], [8.188, 8.117, 9.978], [3.16, 7.049, 9.357], [0.103, 6.987, 0.088], [1.297, 6.186, 2.263], [6.081, 9.075, 1.612], [10.438, 4.131, 0.616], [5.332, 6.359, 7.939], [10.027, 6.457, 6.56], [9.73, 0.288, 8.173], [3.764, 4.378, 9.101], [8.666, 6.426, 1.716], [5.099, 4.051, 3.579], [5.602, 8.886, 9.27], [4.736, 6.635, 5.272], [2.517, 8.566, 3.62], [0.536, 4.104, 5.656], [8.572, 2.427, 9.678], [6.623, 10.193, 4.066], [2.93, 3.404, 1.229], [8.905, 2.595, 4.109], [2.33, 7.793, 6.31], [2.789, 5.362, 4.429], [4.147, 6.719, 2.429], [6.328, 8.785, 6.569], [3.056, 2.676, 4.858], [6.051, 6.708, 0.314], [8.505, 8.209, 4.788], [0.322, 9.284, 5.642], [0.818, 5.154, 8.676], [8.4, 0.311, 5.761], [1.099, 3.106, 3.195], [9.915, 1.541, 1.544], [5.66, 3.413, 0.614], [8.804, 5.36, 4.339], [6.132, 2.269, 5.473]], "O": [[10.068, 0.294, 3.616], [6.547, 1.731, 2.606], [2.559, 8.449, 1.094], [7.475, 4.151, 2.248], [3.94, 1.735, 9.734], [4.459, 0.107, 7.609], [2.694, 1.853, 7.368], [0.786, 1.882, 9.742], [0.635, 1.402, 6.006], [2.403, 5.446, 7.025], [8.426, 5.327, 9.754], [8.585, 3.603, 6.56], [6.5, 6.506, 3.08], [7.632, 0.084, 10.358], [6.953, 0.659, 8.039], [4.613, 4.202, 6.407], [7.309, 6.332, 6.233], [1.814, 0.5, 2.389], [2.184, 10.273, 8.913], [0.473, 8.287, 8.521]], "Si": [[3.107, 6.391, 5.775], [6.067, 3.316, 2.265], [7.385, 9.431, 5.329], [5.052, 4.603, 7.936], [10.009, 2.537, 0.202], [4.948, 7.245, 9.36], [3.388, 0.923, 8.481], [4.054, 3.26, 10.435], [2.072, 9.013, 5.207], [4.786, 3.189, 5.11], [9.301, 3.856, 5.131], [10.307, 7.027, 1.845], [1.847, 3.919, 4.551], [7.797, 6.593, 0.202], [6.821, 9.139, 0.026], [2.973, 10.19, 3.317], [8.248, 0.877, 9.054], [5.904, 7.078, 6.469], [2.563, 5.54, 8.769], [0.607, 5.178, 6.963], [5.815, 0.116, 2.682], [10.175, 5.351, 9.979], [10.11, 2.014, 3.133], [5.648, 7.371, 1.906], [2.554, 7.396, 2.332], [9.854, 8.371, 9.809], [8.703, 6.639, 5.479], [4.439, 5.67, 3.784], [5.863, 9.83, 7.842], [9.938, 0.312, 6.412], [0.628, 0.358, 9.272], [9.81, 9.154, 4.107], [7.877, 5.563, 2.932], [2.288, 1.463, 5.84]]}}, "structure_relaxed_by_dft": {"cubic_cell_side_angstrom": 10.439, "positions_angstrom": {"Al": [[7.137, 3.587, 9.881], [1.416, 4.35, 1.747], [7.023, 2.801, 6.91], [0.194, 10.259, 1.817], [2.772, 2.076, 2.464], [1.944, 8.373, 9.909], [7.405, 1.419, 4.439], [0.573, 7.879, 6.846]], "N": [[10.247, 8.547, 2.584], [6.314, 3.636, 8.308], [2.806, 0.056, 5.062], [0.27, 9.657, 0.045], [4.202, 0.638, 2.634], [8.174, 8.102, 9.956], [3.146, 7.059, 9.331], [0.082, 6.953, 0.096], [1.285, 6.175, 2.269], [6.067, 9.06, 1.602], [10.408, 4.125, 0.629], [5.304, 6.348, 7.914], [10.011, 6.436, 6.549], [9.711, 0.288, 8.157], [3.749, 4.377, 9.086], [8.627, 6.426, 1.73], [5.099, 4.041, 3.569], [5.598, 8.878, 9.24], [4.732, 6.635, 5.253], [2.522, 8.542, 3.617], [0.527, 4.082, 5.646], [8.563, 2.438, 9.642], [6.615, 10.16, 4.045], [2.929, 3.408, 1.238], [8.879, 2.578, 4.098], [2.333, 7.773, 6.307], [2.791, 5.346, 4.421], [4.129, 6.703, 2.409], [6.32, 8.769, 6.555], [3.054, 2.665, 4.828], [6.034, 6.708, 0.302], [8.497, 8.182, 4.784], [0.331, 9.266, 5.632], [0.806, 5.141, 8.665], [8.394, 0.295, 5.735], [1.092, 3.095, 3.182], [9.885, 1.533, 1.532], [5.656, 3.421, 0.607], [8.782, 5.336, 4.341], [6.111, 2.252, 5.464]], "O": [[10.052, 0.296, 3.599], [6.54, 1.723, 2.597], [2.547, 8.446, 1.091], [7.471, 4.138, 2.245], [3.937, 1.734, 9.729], [4.451, 0.121, 7.587], [2.685, 1.861, 7.357], [0.79, 1.879, 9.725], [0.641, 1.394, 5.997], [2.388, 5.438, 7.015], [8.391, 5.301, 9.743], [8.561, 3.541, 6.562], [6.457, 6.473, 3.082], [7.611, 0.094, 10.323], [6.948, 0.687, 7.995], [4.586, 4.201, 6.385], [7.293, 6.306, 6.229], [1.813, 0.5, 2.39], [2.195, 10.246, 8.904], [0.479, 8.279, 8.51]], "Si": [[3.111, 6.375, 5.763], [6.059, 3.309, 2.253], [7.374, 9.404, 5.311], [5.037, 4.592, 7.915], [9.983, 2.538, 0.199], [4.929, 7.24, 9.333], [3.389, 0.938, 8.467], [4.051, 3.27, 10.421], [2.084, 8.988, 5.201], [4.781, 3.181, 5.095], [9.269, 3.826, 5.133], [10.272, 7.008, 1.851], [1.839, 3.91, 4.538], [7.777, 6.584, 0.21], [6.809, 9.124, 0.02], [2.978, 10.165, 3.313], [8.24, 0.889, 9.029], [5.891, 7.063, 6.455], [2.55, 5.54, 8.762], [0.605, 5.15, 6.953], [5.807, 0.118, 2.668], [10.145, 5.337, 9.966], [10.082, 2.012, 3.119], [5.625, 7.358, 1.895], [2.541, 7.382, 2.325], [9.846, 8.345, 9.808], [8.688, 6.616, 5.479], [4.453, 5.666, 3.768], [5.857, 9.822, 7.815], [9.922, 0.306, 6.4], [0.626, 0.356, 9.258], [9.789, 9.144, 4.105], [7.853, 5.548, 2.939], [2.292, 1.467, 5.823]]}}, "run_times": ["melt and quench on the learned potential PET-MAD-S 1.6, 6 runs (97 to 102 atoms): 3,140 to 3,469 s each on 4 vCPUs (Intel Xeon).", "r²SCAN+rVV10 relaxation in VASP, 6 runs (97 to 102 atoms): 178 to 287 s each on 16 vCPUs (AMD EPYC, Intel Xeon).", "r²SCAN response to a field in VASP, 4 runs (97 to 102 atoms): 365 to 774 s each on 16 vCPUs (AMD EPYC, Intel Xeon).", "r²SCAN+rVV10 force constants in VASP, 4 runs (97 to 102 atoms): 355 to 738 s each on 16 vCPUs (AMD EPYC, Intel Xeon).", "r²SCAN+rVV10 elastic constants in VASP, 6 runs (97 to 102 atoms): 526 to 906 s each on 16 vCPUs (AMD EPYC, Intel Xeon).", "HSE06 levels in VASP, 4 runs (97 to 102 atoms): 110 to 133 s each on 16 vCPUs (AMD EPYC).", "r²SCAN optical spectrum in VASP, 4 runs (97 to 102 atoms): 309 to 697 s each on 16 vCPUs (AMD EPYC, Intel Xeon)."]}